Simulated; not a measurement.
{"formula": "Cs2RbUSe4", "space_group": "P2/m", "property": "effective masses", "method": {"name": "r²SCAN+rVV10 without spin–orbit coupling or phonons, as the bare bands' conductivity masses, averaged over each edge's carriers at 300 K", "program": "The DFT code and BoltzTraP2 26.3.1"}, "notes": ["A carrier's mass is the harmonic mean over directions.", "The distance to the next band is the least at one k-point, among the states within 0.1 eV of the edge.", "The moments are held in their order, which a real crystal may have lost at 300 K. Another order, even of nearly the same energy, can halve or double a heavy mass.", "Values are capped at 50 mₑ. A heavier mass is only rough, and the interpolation's noise can make it far too light.", "In reality an actinide's 5f bands are much changed by spin–orbit coupling and by correlation, which are left out, so the figures for any edge that is made of them are only a rough guide.", "The remaining notes are on the crystal's structure and ground state.", "A partly filled 5f shell has several states in r²SCAN, and a calculation can end in one that is up to 0.1 eV per atom above the lowest, with another gap and another ranking of the magnetic orders.", "The ground state's moments on uranium are the spins alone, without the orbital moments that spin–orbit coupling brings. The real moments on uranium, and their order, may be quite different, or they may vanish.", "r²SCAN puts the filled 5f levels of uranium too high and the empty ones too low, so the real gap may be much wider than r²SCAN's.", "With spin–orbit coupling a gap in r²SCAN+rVV10 is usually too narrow, so it needn't be nearer the real one than the gap without.", "r²SCAN+rVV10 can choose the wrong magnetic order, or give one to a crystal that really has none."], "caution": "Some of these results are doubtful; see the notes after them.", "values": {"electron_mass_mₑ": 7.4, "electron_masses_by_direction_mₑ": {"along b": 2.8, "at 2° from [101]": 22, "at 5° from [10−1]": "over 50"}, "electron_density_of_states_mass_mₑ": 10, "effective_density_of_conduction_states_at_300_K_per_cm3": 8.3e+20, "distance_to_the_next_conduction_band_of_its_spin_eV": 0.0, "hole_mass_mₑ": 1.1, "hole_masses_by_direction_mₑ": {"along b": 0.97, "at 15° from c": 0.99, "at 15° from the normal to the bc plane": 1.7}, "hole_density_of_states_mass_mₑ": 1.1, "effective_density_of_valence_states_at_300_K_per_cm3": 2.8e+19, "distance_to_the_next_valence_band_of_its_spin_eV": 0.18}, "structure": {"cell": {"a": 8.19, "b": 4.391, "c": 8.564, "beta": 107.5}, "sites": [["Cs", "1a", 0, 0, 0], ["Cs", "1e", 0.5, 0.5, 0], ["Rb", "1f", 0, 0.5, 0.5], ["U", "1g", 0.5, 0, 0.5], ["Se", "2m", 0.2965, 0, 0.6905], ["Se", "2n", 0.3093, 0.5, 0.3153]], "relaxed_in": "r²SCAN+rVV10", "starting_structure": "a calculated one from the Alexandria database"}, "ground_state": {"method": "r²SCAN+rVV10", "program": "dft", "energy_above_hull_meV_per_atom": 31, "magnetic_order": "antiferromagnetic"}, "notes_on_the_results": {"notes": ["Electrons: 2.81 mₑ along b, 22.0 at 2° from [101] and 300 at 5° from [10−1], with a harmonic mean of 7.42. Their density-of-states mass, with all bands and valleys, is 10.3 mₑ. At the edge's own wavevector, the next band of its spin lies 0.25 eV higher. Among the states within 0.1 eV of the edge, that vertical distance falls to zero.", "The gap of these bands, 0.84 eV, is well under HSE06's, 1.64, so their edges may be other states than the real ones, or have other shapes.", "The magnetic cell is twice as large as the crystal's primitive cell. That folds the bands, so the next band can be the same one, brought from another wavevector."], "on_the_method": {"known_error": "We have no test on magnets or on bands as narrow as its electrons', whose masses depend strongly on the functional, and whose real carriers often hop as small polarons."}}, "run_times": {"this_property": ["r²SCAN+rVV10 single point with band energies, 5 runs (16 atoms, 72 k-points, spin-polarised): from 64 s (bands at 32 k-points) to 3.1 min (bands at 320 k-points) on 16 vCPUs (Intel Xeon), summing to 10 min.", "BoltzTraP2, band interpolation and Boltzmann transport (16 atoms, 14 bands, 476 irreducible k-points): 5 s on 4 vCPUs (AMD EPYC).", "Together these used 2.7 vCPU-hours."]}}